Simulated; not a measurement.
{"formula": "Na3LiNp2Se6", "space_group": "C2/m", "property": "Mössbauer parameters", "of": {"nucleus": "237Np"}, "method": {"name": "r²SCAN+rVV10", "program": "dft", "known_error": "In our tests its isomer shifts missed 6 measured ones by 6 mm/s on average, of a range of 92."}, "notes": ["The parameters are for atoms at rest. They are calculated with harder PAW data than usual. Velocities are for the γ ray of 59.54 keV. The coupling is eQVzz, for the ground level's tabulated quadrupole moment Q of +3886 mb (Stone, IAEA, INDC(NDS)-0833, 2021).", "The isomer shift is against NpAl₂, from the density at the nucleus by a straight line that is fitted to the measured shifts of 6 sites. So few sites, of which only one is in a metal, make the known error itself unsure. The one of Np(VI) was missed by 16 mm/s when it was left out of the fit. We haven't compared this nucleus's calculated couplings with measured ones.", "Spin–orbit coupling is left out, which can move the gradients at and beside Np. In our tests it moved some heavy elements' by next to nothing, and Bi's in Bi₂Se₃ by over half.", "The gradients are those of the magnetic state, whose order, uneven filling of the orbitals or slight distortion can give a site a gradient or an asymmetry that the structure's symmetry forbids.", "The remaining notes are on the crystal's structure and ground state.", "A partly filled 5f shell has several states in r²SCAN, and a calculation can end in one that is up to 0.1 eV per atom above the lowest, with another gap and another ranking of the magnetic orders.", "The ground state's moments on neptunium are the spins alone, without the orbital moments that spin–orbit coupling brings. The real moments on neptunium, and their order, may be quite different, or they may vanish.", "r²SCAN puts the filled 5f levels of neptunium too high and the empty ones too low, so the real gap may be much wider than r²SCAN's.", "With spin–orbit coupling a gap in r²SCAN+rVV10 is usually too narrow, so it needn't be nearer the real one than the gap without.", "r²SCAN+rVV10 can choose the wrong magnetic order, or give one to a crystal that really has none."], "caution": "The crystal's structure or ground state is in some doubt; see the notes after the results.", "structure": {"cell": {"a": 7.13, "b": 12.342, "c": 7.208, "beta": 109.22}, "sites": [["Na", "2a", 0, 0, 0], ["Na", "4g", 0, 0.337, 0], ["Li", "2d", 0, 0.5, 0.5], ["Np", "4h", 0, 0.167, 0.5], ["Se", "4i", 0.2359, 0, 0.7309], ["Se", "8j", 0.2476, 0.3294, 0.7306]], "relaxed_in": "r²SCAN+rVV10", "starting_structure": "a calculated one from the Alexandria database"}, "values": {"sites": {"Np": {"isomer_shift_mm_per_s": 0, "quadrupole_coupling_mm_per_s": null}}}, "ground_state": {"method": "r²SCAN+rVV10", "program": "dft", "energy_above_hull_meV_per_atom": 0, "magnetic_order": "antiferromagnetic"}, "notes_on_the_results": {"notes": ["At Np the calculation gives a quadrupole coupling eQVzz of +21.61 mm/s, from Vzz = +11.0 at 56° to its shortest bond (to Se) and η = 0.32, with Vzz in 10²¹ V/m².", "No quadrupole coupling is given as a value, since the f shell may be partly filled, and this calculation can't be relied on for which of its orbitals are filled.", "No hyperfine field is given, since at Np it usually comes mostly from the 5f electrons' orbital moment, which needs spin–orbit coupling.", "The remaining notes are on the crystal's structure and ground state.", "The ground state's band edges weren't searched for again with spin–orbit coupling, so its gap with that may be too wide."]}, "run_times": {"this_property": ["r²SCAN+rVV10 single point with electric field gradients (24 atoms, 80 k-points, spin-polarised, 800 eV cutoff): 18 min on 16 vCPUs (AMD EPYC)."]}}